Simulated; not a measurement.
{"formula": "Hf2N2Se", "space_group": "P6_3/mmc", "property": "point defect", "of": {"defect": "As on Se's site"}, "method": {"name": "HSE06 supercell at one k-point, with the atoms held where r²SCAN left them after a search in PBEsol, and corrected for its size", "program": "VASP 6.6.1, with our DFT code for the band gap and the permittivities, and pydefect 0.10.1 for the correction"}, "notes": ["Charges from +1 to −1 were calculated, in a supercell of 70 atoms whose images lie 9.6 Å apart. There, at one mean-value k-point, away from Γ, VASP relaxed eight defect structures with PBEsol, and then, with r²SCAN, the best at each charge that the defect held. A relaxation stops, often at its first step in the second functional, once it is predicted to gain under 4 meV more in the first or 8 meV in the second, and that gain is counted. One that runs out of steps may have up to 50 meV left. The size correction (after Kumagai and Oba) uses a static permittivity of 18 to 28 by axis.", "Only the nearest neighbours are listed, so longer bonds may be left out."], "values": {"host_band_gap_eV": 1.47, "stable_charges": [0, -1], "transition_levels": [{"charges": "0/-1", "above_valence_band_eV": 0.46, "below_conduction_band_eV": 1.01}]}, "structure": {"cell": {"a": 3.616, "c": 13.185}, "sites": [["Hf", "4f", "1/3", "2/3", 0.0981], ["N", "4f", "1/3", "2/3", 0.5659], ["Se", "2b", 0, 0, 0.25]], "relaxed_in": "r²SCAN", "starting_structure": "a calculated one from the Open Quantum Materials Database"}, "ground_state": {"method": "r²SCAN", "program": "our DFT code", "energy_above_hull_meV_per_atom": 0, "magnetic_order": "none"}, "notes_on_the_results": {"notes": ["VASP then ran HSE06 on four of the defect's structures and on the perfect cell, with the atoms held. Those are the states that were stable in r²SCAN or might become so, and the hybrid hasn't tested any other charge. The valence-band top is the perfect cell's highest level, moved by r²SCAN's step from its k-point to the true top, and the gap of 1.5 eV is HSE06's by our DFT code. These values leave out spin–orbit coupling, which narrows the ground state's gap by 0.04 eV.", "As the Fermi level rises through the gap, the defect's charge goes from 0 to −1. (0/−1) lies 0.46 eV above the valence-band top and 1.01 eV below the conduction-band bottom. No positive state was found to be stable in the gap (though the crossing (+1/0) lies only 0.03 eV inside the valence band).", "Counting from the valence-band top, the study from r²SCAN's energies, in the same gap, has (+1/0) at 0.01 eV; (0/−1) at 0.44 eV.", "At a charge of −1, it has 6 Hf at 2.85 Å and 6 N at 3.22 Å, where Se had 6 Hf at 2.89 Å and 6 N at 3.20 Å. At a charge of 0, with one unpaired electron and 37% of the atoms' spin on one As, it has 6 Hf at 2.83 to 2.94 Å and 6 N at 3.18 to 3.27 Å, where Se had 6 Hf at 2.89 Å and 6 N at 3.20 Å.", "The remaining notes are on the crystal's structure and ground state.", "An estimate puts this formula's other structure higher. It rests on a stored DFT result in VASP's r²SCAN+rVV10, shifted by a fit to the scale of our DFT code's r²SCAN. Only the shift depends on a structure that a learned potential relaxed.", "At its size, the gap in r²SCAN is typically 20 to 40% too narrow, by our tests, and can be under half the real one."], "on_the_method": {"known_error": "Only two deep acceptors' levels were checked, which were 0.06 and 0.13 eV deeper than measured."}}, "run_times": {"this_property": ["Our DFT code, r²SCAN single point (10 atoms, 98 k-points): 5 s on 4 vCPUs (AMD EPYC).", "Our DFT code, HSE06 single point with band energies (10 atoms, 128 k-points, bands at 1 k-point): 47 s on 16 vCPUs (AMD EPYC).", "Our DFT code, r²SCAN single point with band energies (10 atoms, 192 k-points, bands at 4 k-points): 5 s on 4 vCPUs (AMD EPYC).", "Our DFT code, r²SCAN DFPT Γ-point phonons, permittivity and Born charges with their ground state (10 atoms, 128 k-points, further k-points of its own for the field's response): 25 s on 16 vCPUs (AMD EPYC).", "pydefect, finite-size charge corrections, 17 runs: 2 to 5 s each on 4 vCPUs, summing to 49 s.", "Its runs, timed or not, include those on the perfect crystal, and the semilocal search for the defect's structures."]}}